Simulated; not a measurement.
{"formula": "Na3SbS4", "space_group": "P-42_1c", "property": "Bader charges", "method": {"name": "r²SCAN, with Bader's analysis of the density", "program": "our DFT code", "known_error": "In our tests on over 100 crystals, our DFT code's and VASP's mean charges of an element differed by 0.01 e in the median, and by about 0.3 e at most, in perchlorates, where our DFT code's match a calculation with all the electrons."}, "notes": ["A Bader charge is not an oxidation state: in a salt it's usually smaller, and in an alloy it also counts how the atoms share the space.", "Our own script averages the atoms' charges, and gives any maximum of the density on a bond between two like atoms of a non-metal or metalloid to those atoms.", "The values leave out spin–orbit coupling.", "The remaining notes are on the crystal's structure and ground state.", "The gap in r²SCAN is typically 20 to 30% too narrow, by our tests."], "values": {"mean_charges_e": {"Na": 0.87, "Sb": 1.64, "S": -1.07}, "mean_basin_volumes_Å3": {"Na": 10.1, "Sb": 17.6, "S": 34.7}}, "structure": {"cell": {"a": 7.133, "c": 7.34}, "sites": [["Na", "2a", 0, 0, 0], ["Na", "4d", 0, 0.5, 0.0783], ["Sb", "2b", 0, 0, 0.5], ["S", "8e", 0.1702, 0.2104, 0.3191]], "relaxed_in": "r²SCAN", "starting_structure": "a measured one from the Crystallography Open Database"}, "ground_state": {"method": "r²SCAN", "program": "our DFT code", "energy_above_hull_meV_per_atom": 0, "magnetic_order": "none"}, "run_times": {"this_property": ["Our DFT code, r²SCAN single point with Bader charges (16 atoms, 96 k-points): 23 s on 4 vCPUs (AMD EPYC)."]}}